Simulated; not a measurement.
{"title": "On InF₃(01-12), one In atom takes 1 NMe₂ in exchange for the surface's halide", "sort": "ligand exchange", "process": "A model of a step in thermal atomic layer etching. Materials and reagents are varied systematically, so this pair needn't be a known or workable etch.", "surface": "InF₃(01-12). The reacting atom is one of the top In atoms, chosen for its low coordination. It starts with 6 F as neighbours, of which no F is terminal.", "notation": "Each energy is that of its equation's right side less the left, so it's negative where energy is released. What isn't in square brackets is a gas. NMe₂ is dimethylamide.", "series": [{"series": "On fluorides and fluorinated surfaces, a metal atom takes 1 NMe₂ in exchange for the surface's halide", "what_changes": "the surface", "here": "InF₃(01-12)"}, {"series": "On InF₃(01-12), one In atom takes 1 of an anionic ligand in exchange for the surface's halide", "what_changes": "the ligand", "here": "NMe₂"}, {"series": "On InF₃(01-12), one In atom takes one NMe₂ after another", "what_changes": "their number", "here": 1}], "method": {"slab": "The slab was cut from the crystal, at r²SCAN+rVV10's lattice, as a stoichiometric and nonpolar one whose ending the learned potential PET-MAD chose. Both its sides were relaxed in r²SCAN+rVV10 before its lowest atoms were held. As it relaxed, the face rebuilt itself, so that its top octahedra share edges in pairs, and none has a terminal F. For this record DFT relaxed all but the 24 held atoms of the slab's 96 (In₂₄F₇₂), in a periodic cell of 11.46 by 11.74 Å at 61° (1.17 nm²) that is 30 Å high.", "dft": "Plane-wave PAW DFT in our DFT code, with a cutoff of 570 eV (around which the plane waves fade out), the Γ point alone, Gaussian smearing of 0.02 eV and a dipole correction. Each gas is one molecule in a box, at the same cutoff. Structures were converged on r²SCAN+rVV10's own forces, to 0.03 eV/Å unless a doubt says otherwise, by our optimiser, in which a learned potential only chooses the next point. Each energy is then a single point with a search for lower electronic states, magnetic ones included. The values in HSE06-D3(BJ), rev-vdW-DF2, RPBE and ωB97M-V are such single points on r²SCAN+rVV10's structures, and not those methods' own minima or saddles. RPBE has no dispersion term, so can put a state that dispersion binds, as it does a large adsorbed molecule, far too high.", "search": "Each changed surface was searched with the potential PET-MAD-S 1.6, learned from r²SCAN without spin, with D3(BJ) added, in 144 to 480 relaxations from random starts, short hot dynamics, ligands placed anew and hops of anions. Only forms in which every ligand is whole and bonded to the reacting atom, and no other metal atom has moved by over 1.6 Å, were counted. Those counts include a deeper search, from new starts and with more moves of anions, for the surface without its In atom and 3 F. The vacancy was also searched without the limit on moves, which found nothing over 0.1 eV below the given form. More starts were then made from these states' forms and their relatives' (with other ligands, or more or fewer, on this slab or a like one), and most were first relaxed and ranked with a second learned potential. Such a start led DFT to the given form of [the surface without its In atom and 3 F]. This record's counts and times leave out that ranking, and the starts that weren't kept. Molecules' shapes and spins were searched with the learned potential OrbMol-v2. DFT relaxed the lowest one or few of each, and its own lowest is given. A lower form may exist.", "crystal": "The bulk crystal is InF₃ in the space group R-3c, relaxed in r²SCAN+rVV10, with a 5×5×5 mesh of k-points."}, "known_errors": ["This sort missed our check against the temperatures at which chlorosilanes and TiCl₄ begin to etch fluoride powders, which tests only an order. Over 17 cases, the energy of an atom's whole removal from one flat face in r²SCAN+rVV10 put 28 of 38 like pairs (74%) in the measured order, where the mark was 75% and chance gives 50%. Those cases rest on seven slabs, and no other ligand or sort of surface was tested.", "A search with twice the effort and another seed led DFT to a form of one of the changed surfaces over 0.1 eV lower in 11 of 46 repeated cases (by up to 1.33 eV). Those repeats were made without any deeper search. On halides, slabs with 1.5 to 2.1 times the atoms changed 12 cases' energies by 0.076 eV on average (2.1% of their mean size), and by at most 0.22. VASP, on the same structures and where it found the same total moments, changed 26 cases' energies by 0.035 eV on average (1.3% of their mean size), and by at most 0.18. A finer k-mesh changed 24 cases' energies by 0.007 eV on average (0.2% of their mean size), and by at most 0.08.", "With two or more ligands on the atom, one search alone can miss a far lower form. ", "Molecules and crystals passed our check of the changes between like cases, against measured or tabulated enthalpies, which include the vibrations that these energies lack. r²SCAN+rVV10's mean errors, with their shares of the enthalpies' mean size, were 0.17 eV (5%) for 19 sublimations of halides, 0.10 eV (9%) for 13 gaseous dimers and adducts, 0.31 eV (33%) for 9 gas reactions that each exchange two to four F for Cl (half of it from InF₃ alone) and 0.33 eV (35%) for 4 reactions that form gaseous acetylacetonates. In the first two groups its values mostly lie above the enthalpies. On r²SCAN+rVV10's structures the four shares were 4, 8, 50 and 52% in HSE06-D3(BJ); 11, 10, 39 and 46% in rev-vdW-DF2; 43, 42, 41 and 53% in RPBE; 4, 5, 35 and 24% in ωB97M-V.", "Energies are electronic ones, extrapolated to no smearing, with no zero-point, thermal or entropy terms and no spin–orbit coupling. They hold for this slab and coverage, and the slab's size wasn't varied for this case.", "These are differences between minima. No barrier was calculated, nor any decomposition of the ligands, and each gas is the one written molecule, though some would condense or form larger ones."], "values": [{"quantity": "energy to take up the last ligand from its acid", "definition": "[the starting surface] + HNMe₂ → [the surface with 1 NMe₂ on its In atom and 1 F fewer] + HF", "eV": {"r²SCAN+rVV10": 0.28, "HSE06-D3(BJ)": 0.21, "rev-vdW-DF2": 0.18, "RPBE": 0.81, "ωB97M-V": 0.26}, "agreement": "The 4 methods with dispersion agree on the sign, and span 0.10 eV, or 36% of r²SCAN+rVV10's value. RPBE, without dispersion, has the same sign as r²SCAN+rVV10."}, {"quantity": "energy for the atom to leave with its ligands", "definition": "[the surface with 1 NMe₂ on its In atom and 1 F fewer] → [the surface without its In atom and 3 F] + InF₂(NMe₂)", "eV": {"r²SCAN+rVV10": 4.95, "HSE06-D3(BJ)": 4.51, "rev-vdW-DF2": 3.96, "RPBE": 2.12, "ωB97M-V": 4.79}, "agreement": "The 4 methods with dispersion agree on the sign, and span 0.99 eV, or 20% of r²SCAN+rVV10's value. RPBE, without dispersion, has the same sign as r²SCAN+rVV10."}, {"quantity": "energy for the atom to leave as its plain halide", "definition": "[the starting surface] → [the surface without its In atom and 3 F] + InF₃", "eV": {"r²SCAN+rVV10": 4.86, "HSE06-D3(BJ)": 4.41, "rev-vdW-DF2": 3.85, "RPBE": 2.49, "ωB97M-V": 4.68}, "agreement": "The 4 methods with dispersion agree on the sign, and span 1.01 eV, or 21% of r²SCAN+rVV10's value. RPBE, without dispersion, has the same sign as r²SCAN+rVV10."}, {"quantity": "energy of the whole removal from this site", "definition": "[the starting surface] + HNMe₂ → [the surface without its In atom and 3 F] + InF₂(NMe₂) + HF", "eV": {"r²SCAN+rVV10": 5.24, "HSE06-D3(BJ)": 4.73, "rev-vdW-DF2": 4.15, "RPBE": 2.94, "ωB97M-V": 5.05}, "agreement": "The 4 methods with dispersion agree on the sign, and span 1.09 eV, or 21% of r²SCAN+rVV10's value. RPBE, without dispersion, has the same sign as r²SCAN+rVV10."}, {"quantity": "energy of the whole removal from the bulk crystal", "definition": "[one In atom's share of the bulk crystal] + HNMe₂ → InF₂(NMe₂) + HF", "eV": {"r²SCAN+rVV10": 4.05, "HSE06-D3(BJ)": 3.65, "rev-vdW-DF2": 3.24, "RPBE": 2.39, "ωB97M-V": 3.88}, "agreement": "The 4 methods with dispersion agree on the sign, and span 0.81 eV, or 20% of r²SCAN+rVV10's value. RPBE, without dispersion, has the same sign as r²SCAN+rVV10."}, {"quantity": "dimerisation energy of the product", "definition": "2 InF₂(NMe₂) → (InF₂(NMe₂))₂", "eV": {"r²SCAN+rVV10": -2.72, "HSE06-D3(BJ)": -2.56, "rev-vdW-DF2": -2.37, "RPBE": -1.78, "ωB97M-V": -2.68}, "agreement": "The 4 methods with dispersion agree on the sign, and span 0.35 eV, or 13% of r²SCAN+rVV10's value. RPBE, without dispersion, has the same sign as r²SCAN+rVV10."}, {"quantity": "energy to take up the last ligand from another reagent", "definition": "[the starting surface] + Ga(NMe₂)₃ → [the surface with 1 NMe₂ on its In atom and 1 F fewer] + GaF(NMe₂)₂", "eV": {"r²SCAN+rVV10": -0.45, "HSE06-D3(BJ)": -0.47, "rev-vdW-DF2": -0.51, "RPBE": -0.1, "ωB97M-V": -0.44}, "agreement": "The 4 methods with dispersion agree on the sign, and span 0.07 eV, or 16% of r²SCAN+rVV10's value. RPBE, without dispersion, has the same sign as r²SCAN+rVV10."}, {"quantity": "energy of the whole removal from this site by that reagent", "definition": "[the starting surface] + Ga(NMe₂)₃ → [the surface without its In atom and 3 F] + InF₂(NMe₂) + GaF(NMe₂)₂", "eV": {"r²SCAN+rVV10": 4.5, "HSE06-D3(BJ)": 4.05, "rev-vdW-DF2": 3.46, "RPBE": 2.02, "ωB97M-V": 4.35}, "agreement": "The 4 methods with dispersion agree on the sign, and span 1.04 eV, or 23% of r²SCAN+rVV10's value. RPBE, without dispersion, has the same sign as r²SCAN+rVV10."}], "states": {"about": "All of these are r²SCAN+rVV10's, unless a key names another method. An atom's number is its place in the cell, and a bonded neighbour is any atom within about 1.3 times the sum of the covalent radii. A slab's gap and edges are those of the whole thin slab at its k-points, surface states and underside included, so they aren't the material's own. Where a molecule has no bound empty level, its LUMO is a state of its box. The dipole is the whole cell's, and is positive where its positive end is on top. Numbers differ from state to state. Positions are those of the reacting atom, its ligands and their bonded neighbours, or of the atoms around a vacancy, with the vacuum along +z.", "each": [{"state": "the starting surface", "formula": "In₂₄F₇₂", "bonded_neighbours_Å": {"In22": "F41 2.08, F42 2.08, F74 2.09, F86 2.09, F88 2.10, F91 2.13"}, "bonds_that_tie_it_to_the_surface_Å": {"In22": [2.08, 2.08, 2.09, 2.09, 2.1, 2.13]}, "bader_charges_e": {"In22": 2.23}, "gap_eV": {"r²SCAN+rVV10": 4.75, "HSE06-D3(BJ)": 6.19}, "band_edges_from_the_vacuum_eV": {"r²SCAN+rVV10": {"highest_filled": -9.62, "lowest_empty": -4.87}, "HSE06-D3(BJ)": {"highest_filled": -10.73, "lowest_empty": -4.55}}, "dipole_e_Å": -0.01, "positions_Å": "In22 2.01 -0.08 14.93; F41 0.46 1.10 15.64; F42 1.37 0.62 13.08; F74 3.32 1.38 15.64; F86 3.42 -1.03 13.72; F88 0.45 -1.48 14.90; F91 3.22 -1.28 16.20"}, {"state": "the surface with 1 NMe₂ on its In atom and 1 F fewer", "formula": "In₂₄C₂H₆NF₇₁", "other_starts_relaxed_by_dft_lie_higher_by_eV": [0.37, 0.81], "bonded_neighbours_Å": {"In22": "F42 2.09, F41 2.09, F90 2.10, F74 2.13, F87 2.13, N96 2.23"}, "bonds_that_tie_it_to_the_surface_Å": {"In22": [2.09, 2.09, 2.1, 2.13, 2.13]}, "ligands'_bonds_to_metal_atoms_Å": ["NMe₂: N96–In22 2.23, N96–In24 2.24"], "rise_from_its_starting_place_Å": 0.07, "bader_charges_e": {"In22": 2.12, "N96": -1.17, "sum over the ligands": -0.4}, "gap_eV": {"r²SCAN+rVV10": 2.64, "HSE06-D3(BJ)": 3.62}, "band_edges_from_the_vacuum_eV": {"r²SCAN+rVV10": {"highest_filled": -6.85, "lowest_empty": -4.21}, "HSE06-D3(BJ)": {"highest_filled": -7.5, "lowest_empty": -3.88}}, "dipole_e_Å": 0.4, "positions_Å": "In22 2.02 -0.10 15.01; In24 4.33 -2.48 14.98; F41 0.43 1.08 15.69; F42 1.38 0.59 13.14; F74 3.28 1.50 15.63; F87 0.41 -1.49 14.84; F90 3.53 -0.92 13.81; N96 3.14 -1.33 16.49; C97 2.22 -2.06 17.38; C98 4.08 -0.57 17.36; H99 1.44 -2.56 16.81; H100 1.75 -1.36 18.08; H101 2.76 -2.81 17.97; H102 4.58 -1.27 18.04; H103 3.55 0.17 17.96; H104 4.83 -0.07 16.77"}, {"state": "HNMe₂", "formula": "C₂H₇N", "bonded_neighbours_Å": {"H1": "N2 1.01"}, "bader_charges_e": {"H1": 0.34, "N2": -1.03}}, {"state": "HF", "formula": "HF", "bonded_neighbours_Å": {"H1": "F2 0.92"}, "bader_charges_e": {"H1": 0.72, "F2": -0.72}}, {"state": "the surface without its In atom and 3 F", "formula": "In₂₃F₆₉", "other_starts_relaxed_by_dft_lie_higher_by_eV": [0.22, 0.49, 0.71, 0.75], "bonded_neighbours_Å": {"F41": "In21 2.05, In8 2.10", "In21": "F40 1.93, F34 2.05, F41 2.05, F81 2.09, F69 2.09", "F40": "In21 1.93", "F84": "In9 2.07, In23 2.17", "F72": "In20 2.10, In17 2.14", "In23": "F59 2.07, F75 2.09, F68 2.10, F87 2.10, F74 2.15, F84 2.17", "F87": "In23 2.10, In9 2.14", "In9": "F84 2.07, F77 2.09, F82 2.10, F88 2.10, F43 2.10, F87 2.14"}, "gap_eV": {"r²SCAN+rVV10": 3.93, "HSE06-D3(BJ)": 5.39}, "dipole_e_Å": -0.36, "positions_Å": "In9 -5.19 -0.58 14.92; In21 -0.12 1.24 14.42; In23 -7.16 -3.26 14.96; F40 -0.06 1.31 16.34; F41 1.30 0.51 13.12; F72 3.00 3.24 15.85; F84 -6.94 -1.30 14.07; F87 -6.02 -2.05 16.24"}, {"state": "InF₂(NMe₂)", "formula": "InC₂H₆NF₂", "bonded_neighbours_Å": {"In1": "F2 1.94, F3 1.94, N4 2.00"}, "bader_charges_e": {"In1": 1.83, "F2": -0.71, "F3": -0.71, "N4": -1.18}, "homo_lumo_gap_eV": {"r²SCAN+rVV10": 2.93, "HSE06-D3(BJ)": 3.86}, "positions_Å": "In1 7.83 9.83 8.80; F2 6.80 10.88 7.53; F3 7.88 10.65 10.56; N4 8.45 7.96 8.44; C5 8.57 7.48 7.08; C6 9.39 7.32 9.35; H7 7.86 7.99 6.42; H8 8.35 6.41 7.05; H9 9.58 7.62 6.66; H10 9.27 7.71 10.36; H11 10.44 7.46 9.04; H12 9.19 6.24 9.38"}, {"state": "InF₃", "formula": "InF₃", "bonded_neighbours_Å": {"In1": "F4 1.92, F3 1.92, F2 1.92"}, "bader_charges_e": {"In1": 2.05, "F4": -0.68}}, {"state": "(InF₂(NMe₂))₂", "formula": "In₂C₄H₁₂N₂F₄", "bonded_neighbours_Å": {"In1": "F3 1.95, F2 1.95, N16 2.19, N4 2.19", "In13": "F15 1.95, F14 1.95, N4 2.19, N16 2.19"}, "bader_charges_e": {"In1": 1.88, "In13": 1.88, "F15": -0.73, "N16": -1.21}}, {"state": "Ga(NMe₂)₃", "formula": "GaC₆H₁₈N₃", "bonded_neighbours_Å": {"Ga1": "N11 1.81, N20 1.81, N2 1.81"}, "bader_charges_e": {"Ga1": 1.65, "N20": -1.27}}, {"state": "GaF(NMe₂)₂", "formula": "GaC₄H₁₂N₂F", "bonded_neighbours_Å": {"Ga1": "F2 1.76, N3 1.79, N12 1.79"}, "bader_charges_e": {"Ga1": 1.75, "F2": -0.75, "N12": -1.28}}]}, "run_times": ["r²SCAN+rVV10 relaxation in our DFT code, with the learned potential PET-MAD choosing the steps, 14 runs (92 to 104 atoms): 27 to 130 s each on 16 vCPUs (AMD EPYC, AMD EPYC 9755, Intel Xeon).", "r²SCAN+rVV10 single point in our DFT code, with a search for lower electronic states, 14 runs (92 to 104 atoms): 34 to 104 s each on 16 vCPUs (AMD EPYC, AMD EPYC 9755, AMD EPYC 9R45, Intel Xeon).", "search for low forms with the learned potential PET-MAD and D3(BJ), 5 runs (92 to 104 atoms): 1,276 to 2,732 s each on 16 vCPUs (AMD EPYC).", "search for low forms with the learned potential PET-MAD and D3(BJ) (96 atoms): 1,426 s on 32 vCPUs (AMD EPYC).", "rev-vdW-DF2 single point in our DFT code, with a search for lower electronic states, 4 runs (92 to 104 atoms): 29 to 79 s each on 16 vCPUs (AMD EPYC, AMD EPYC 9755, Intel Xeon).", "RPBE single point in our DFT code, with a search for lower electronic states, 4 runs (92 to 104 atoms): 19 to 54 s each on 16 vCPUs (AMD EPYC, AMD EPYC 9755).", "HSE06-D3(BJ) single point in our DFT code, with a search for lower electronic states, 2 runs (92 to 96 atoms): 15 s each on one H200.", "ωB97M-V single point in our DFT code, with a search for lower electronic states, 2 runs (92 to 96 atoms): 20 to 52 s each on one H200.", "HSE06-D3(BJ) single point in our DFT code, with a search for lower electronic states (104 atoms): 493 s on 16 vCPUs (AMD EPYC).", "ωB97M-V single point in our DFT code, with a search for lower electronic states (104 atoms): 1,243 s on 16 vCPUs (Intel Xeon).", "search for a molecule's low forms with the learned potential OrbMol-v2, 7 runs (2 to 28 atoms): 16 to 174 s each on 8 vCPUs (AMD EPYC, Intel Xeon).", "r²SCAN+rVV10 relaxation of a molecule in our DFT code, with the learned potential OrbMol-v2 choosing the steps, 7 runs (2 to 28 atoms): 12 to 95 s each on 16 vCPUs (AMD EPYC).", "r²SCAN+rVV10 single point of a molecule in our DFT code, with a search for lower electronic states, 4 runs (2 to 12 atoms): 32 to 68 s each on 8 vCPUs (AMD EPYC).", "rev-vdW-DF2 single point of a molecule in our DFT code, with a search for lower electronic states, 4 runs (2 to 12 atoms): 18 to 31 s each on 8 vCPUs (AMD EPYC).", "RPBE single point of a molecule in our DFT code, with a search for lower electronic states, 4 runs (2 to 12 atoms): 9 to 18 s each on 8 vCPUs (AMD EPYC).", "HSE06-D3(BJ) single point of a molecule in our DFT code, with a search for lower electronic states, 3 runs (2 to 10 atoms): 19 to 29 s each on 8 vCPUs (AMD EPYC).", "ωB97M-V single point of a molecule in our DFT code, with a search for lower electronic states, 3 runs (2 to 10 atoms): 58 to 83 s each on 8 vCPUs (AMD EPYC).", "HSE06-D3(BJ) single point in our DFT code, with a search for lower electronic states (92 atoms): 12 s on one H100.", "ωB97M-V single point in our DFT code, with a search for lower electronic states (92 atoms): 25 s on one H100.", "HSE06-D3(BJ) single point of a molecule in our DFT code, with a search for lower electronic states, 4 runs (12 to 28 atoms): 10 to 15 s each on one H200.", "ωB97M-V single point of a molecule in our DFT code, with a search for lower electronic states, 4 runs (12 to 28 atoms): 17 to 29 s each on one H200.", "r²SCAN+rVV10 single point of a molecule in our DFT code, with a search for lower electronic states, 3 runs (20 to 28 atoms): 36 to 45 s each on 16 vCPUs (AMD EPYC).", "rev-vdW-DF2 single point of a molecule in our DFT code, with a search for lower electronic states, 3 runs (20 to 28 atoms): 24 to 28 s each on 16 vCPUs (AMD EPYC).", "RPBE single point of a molecule in our DFT code, with a search for lower electronic states, 3 runs (20 to 28 atoms): 15 to 31 s each on 16 vCPUs (AMD EPYC).", "r²SCAN+rVV10 single point of the bulk crystal in our DFT code, with a search for lower electronic states (8 atoms): 4 s on 16 vCPUs (AMD EPYC).", "rev-vdW-DF2 single point of the bulk crystal in our DFT code, with a search for lower electronic states (8 atoms): 5 s on 16 vCPUs (AMD EPYC).", "RPBE single point of the bulk crystal in our DFT code, with a search for lower electronic states (8 atoms): 4 s on 16 vCPUs (AMD EPYC).", "HSE06-D3(BJ) single point of the bulk crystal in our DFT code, with a search for lower electronic states (8 atoms): 83 s on 16 vCPUs (AMD EPYC).", "ωB97M-V single point of the bulk crystal in our DFT code, with a search for lower electronic states (8 atoms): 22 s on one H200."]}